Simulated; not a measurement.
{"formula": "Au2InAl", "space_group": "R-3m", "property": "orbital make-up of the electronic states", "method": {"name": "r²SCAN, with Löwdin's projections of the states", "program": "our DFT code", "known_error": "In our tests on 61 crystals, our DFT code and VASP agreed within 0.05 eV on a centre and 1 point on a share nine times in ten, but another choice of orbitals often changes a share by 10 to 60% of itself, and typically moves a centre by 0.1 eV, or by 0.3 for an early metal's d and 0.7 for a metal's p."}, "notes": ["Our DFT code projects the states on free atoms' orbitals, made orthogonal by Löwdin's method, and our own script averages over energy, so counts and shares are approximate.", "A shell's centre is the mean energy of the middle 80% of its filled states, over all its element's atoms, and its marks are the means around their 10% and 90% points. Its count includes its share of the bonds, so a formally empty shell has one too.", "Energies are from the Fermi level, and states are counted down to −12 eV, or −17 for In 5s, In 5p and Al 3p. A shell may have gaps between its marks, so its centre is a mean and needn't be a level. Weight in a distant band can pull a mark far out, and the centre too.", "Densities of states are of both spins, and are converged to about 5%, except beside narrow peaks and in dips. Those at the Fermi level are averaged over about 0.1 eV, so beside a steep edge they take in its tail.", "The rest of the states lies in shells that aren't named, such as most elements' outer s, or in no orbital, as between the atoms. Most metals' empty p shells aren't projected on, so their neighbours' counts and shares take in part of that weight.", "These states are calculated without spin–orbit coupling, which would split Au 5d and In 5p."], "values": {"filled_shells": {"Au 5d": {"electrons_per_atom": 9.6, "centre_eV": -4.97, "lower_mark_eV": -6.2, "upper_mark_eV": -3.5}, "In 5s": {"electrons_per_atom": 1.3, "centre_eV": -5.23, "lower_mark_eV": -8.8, "upper_mark_eV": -1.0}, "In 5p": {"electrons_per_atom": 2.1, "centre_eV": -3.78, "lower_mark_eV": -7.9, "upper_mark_eV": -0.4}, "Al 3p": {"electrons_per_atom": 2.1, "centre_eV": -4.31, "lower_mark_eV": -7.9, "upper_mark_eV": -0.8}}, "states_at_the_fermi_level_per_eV_per_atom": 0.33, "mean_states_per_eV_per_atom_in_ranges_from_the_fermi_level": {"−1.5 to 0 eV": 0.35, "−0.3 to 0 eV": 0.39, "0 to 0.3 eV": 0.32, "0 to 1.5 eV": 0.32}, "shares_at_the_fermi_level_percent": {"In 5p": 31, "Al 3p": 22, "Au 5d": 11, "In 5s": 10, "the rest": 27}, "states_at_the_fermi_level_per_eV_per_atom_of_its_element": {"Au 5d": 0.071, "In 5s": 0.13, "In 5p": 0.41, "Al 3p": 0.29}}, "structure": {"cell": {"a": 3.331, "c": 24.086}, "sites": [["Au", "6c", 0, 0, 0.2409], ["In", "3a", 0, 0, 0], ["Al", "3b", 0, 0, 0.5]], "relaxed_in": "r²SCAN", "starting_structure": "a calculated one from the Alexandria database"}, "ground_state": {"method": "r²SCAN", "program": "our DFT code", "energy_above_hull_meV_per_atom": 111, "magnetic_order": "none"}, "notes_on_the_results": {"notes": ["Within 1.5 eV of the Fermi level the density of states, per eV and atom and averaged over about 0.1 eV, is highest (0.46) at −1.45 eV. Within 1.5 eV of the Fermi level it is lowest (0.27) at −1.00 eV.", "The remaining notes are on the crystal's structure and ground state.", "Another structure of this formula, one from Alexandria in space group P2_1/m, lies 74 meV per atom below the crystal."]}, "run_times": {"this_property": ["Our DFT code, r²SCAN single point with density of states (4 atoms, 12×12×12 k-mesh, 23×23×23 k-mesh for the density of states): 29 s on 16 vCPUs (Intel Xeon)."]}}